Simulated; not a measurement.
{"formula": "MgCd3Te4", "space_group": "Amm2", "property": "Seebeck coefficient against doping and temperature", "of": {"carriers": "holes"}, "method": {"name": "Boltzmann equation at a constant relaxation time, on HSE06's bands with spin–orbit coupling, as our own script fitted them to its levels and r²SCAN's", "program": "The DFT code and BoltzTraP2 26.3.1"}, "notes": ["BoltzTraP2 interpolated the bands from 170 k-points that symmetry leaves distinct, and misses further points near the edges by about 1 meV.", "Each mass is that of one parabolic band with as many holes and the same conductivity or Seebeck coefficient.", "The values without an axis are for grains of all orientations side by side.", "While one sign of carrier conducts, the coefficient depends on how the relaxation time changes with energy, and not on its length. The second set of values has scattering in proportion to the density of states, which in doped crystals missed measurements by more, nearly always falling short, and sometimes had the wrong sign.", "The highest power factor is sought among the dopings of 10¹⁷ to 10²¹ per cm³ that give the coefficient the carriers' own sign, and leave the Fermi level within 0.5 eV of the gap.", "Doping only moves the Fermi level in the static crystal's bands, which is crude at 10²¹ per cm³. Phonon drag and polarons are left out, and whether the crystal can be so doped or so heated isn't calculated.", "The remaining notes are on the crystal's structure and ground state.", "The gap in r²SCAN+rVV10 is typically 20 to 30% too narrow, by our tests.", "With spin–orbit coupling a gap in r²SCAN+rVV10 is usually too narrow, so it needn't be nearer the real one than the gap without."], "caution": "Some of these results are doubtful; see the notes after them.", "values": {"net_doping_per_cm3": [1e+18, 1e+19, 1e+20, 1e+21], "seebeck_coefficient_microvolt_per_K": {"300 K": [478, 285, 118, 31], "600 K": [577, 380, 194, 60], "900 K": [634, 436, 244, 88]}, "seebeck_coefficient_with_scattering_by_density_of_states_microvolt_per_K": {"300 K": [399, 216, 77, 13], "600 K": [510, 315, 138, 27], "900 K": [568, 371, 184, 43]}, "seebeck_coefficient_by_axis_microvolt_per_K": {"a": {"300 K": [465, 274, 115, 33], "600 K": [572, 376, 192, 61], "900 K": [632, 435, 244, 89]}, "b": {"300 K": [493, 297, 121, 28], "600 K": [582, 385, 196, 58], "900 K": [636, 438, 245, 87]}, "c": {"300 K": [482, 288, 118, 30], "600 K": [578, 381, 194, 60], "900 K": [634, 436, 244, 87]}}, "conductivity_over_relaxation_time_1e18_per_ohm_m_s": {"300 K": [0.048, 0.47, 4.5, 36], "600 K": [0.044, 0.44, 4.3, 35], "900 K": [0.041, 0.41, 4.0, 33]}, "conductivity_over_relaxation_time_by_axis_1e18_per_ohm_m_s": {"a": {"300 K": [0.057, 0.55, 5.0, 40], "600 K": [0.05, 0.49, 4.7, 39], "900 K": [0.045, 0.45, 4.4, 37]}, "b": {"300 K": [0.039, 0.4, 4.1, 33], "600 K": [0.04, 0.4, 3.9, 31], "900 K": [0.038, 0.37, 3.7, 30]}, "c": {"300 K": [0.046, 0.46, 4.5, 36], "600 K": [0.044, 0.44, 4.3, 34], "900 K": [0.041, 0.41, 4.0, 33]}}, "undoped_seebeck_coefficient_microvolt_per_K": {"900 K": -592}, "undoped_seebeck_coefficient_with_scattering_by_density_of_states_microvolt_per_K": {"900 K": -914}, "undoped_seebeck_coefficient_by_axis_microvolt_per_K": {"a": {"900 K": -574}, "b": {"900 K": -614}, "c": {"900 K": -591}}, "undoped_conductivity_over_relaxation_time_1e18_per_ohm_m_s": {"900 K": 0.00016}, "undoped_conductivity_over_relaxation_time_by_axis_1e18_per_ohm_m_s": {"a": {"900 K": 0.00016}, "b": {"900 K": 0.00015}, "c": {"900 K": 0.00015}}, "undoped_carriers_of_each_sign_per_cm3": {"900 K": 690000000000000.0}, "fermi_level_below_the_valence_band_top_eV": {"300 K": [-0.07, -0.01, 0.08, 0.34], "600 K": [-0.21, -0.09, 0.05, 0.33], "900 K": [-0.37, -0.19, 0.01, 0.31]}, "conductivity_mass_in_electron_masses": {"300 K": [0.59, 0.6, 0.62, 0.78], "600 K": [0.64, 0.64, 0.66, 0.81], "900 K": [0.68, 0.68, 0.7, 0.85]}, "seebeck_mass_in_electron_masses": {"300 K": [0.89, 0.9, 0.95, 1.0], "600 K": [0.96, 0.96, 0.98, 1.0], "900 K": [0.99, 0.99, 1.0, 1.0]}, "highest_power_factor_over_relaxation_time_1e10_W_per_m_K2_s": {"300 K": 6.3, "600 K": 18, "900 K": 31}, "doping_at_that_power_factor_per_cm3": {"300 K": 9e+19, "600 K": 3e+20, "900 K": 4e+20}, "seebeck_coefficient_at_that_power_factor_microvolt_per_K": {"300 K": 127, "600 K": 131, "900 K": 145}, "gap_of_these_bands_eV": 1.64}, "structure": {"cell": {"a": 4.596, "b": 9.184, "c": 12.992}, "sites": [["Mg", "2a", 0, 0, 0], ["Cd", "2a", 0, 0, 0.498], ["Cd", "4e", 0.5, 0.2488, 0.249], ["Te", "2b", 0.5, 0, 0.1212], ["Te", "2b", 0.5, 0, 0.6239], ["Te", "4d", 0, 0.247, 0.8752]], "relaxed_in": "r²SCAN+rVV10", "starting_structure": "a calculated one, made by putting other elements into a structure from the Materials Project or the Crystallography Open Database and relaxing it with the learned potential PET-OMat"}, "ground_state": {"method": "r²SCAN+rVV10", "program": "dft", "energy_above_hull_meV_per_atom": 2, "magnetic_order": "none"}, "notes_on_the_results": {"notes": ["The bands are r²SCAN's, corrected by a fit to HSE06's own levels at 38 k-points. Near the edges the fit misses a point that is left out of it by about 1 meV, on average.", "The bands have a gap of 1.64 eV, against a gap of 1.33 eV in r²SCAN with spin–orbit coupling.", "Within 0.3 eV of their top, the valence bands have maxima at Γ (one valley) and at Γ (one valley, 0.02 eV lower).", "The undoped values hang on the gap, and the coefficient above all on the assumption that electrons and holes have the same relaxation time. At 900 K they hold only for a perfect crystal, since a real one's defects can outnumber so few carriers. At 900 K the coefficient can be tens of μV/K off, since the sums count no state over 18 kT from the Fermi level. At 300 and 600 K the gap is too wide for the sums to give them."], "on_the_method": {"known_error": "In our only tests with gaps over 1 eV in r²SCAN, on three oxides and TiCoSb, whose gaps reach 2.2 eV, it fell short of all 14 measured coefficients, typically by a third."}}, "run_times": {"this_property": ["r²SCAN single point, 2 runs (8 atoms): 6 s (32 k-points) and 13 s (128 k-points) on 4 vCPUs (AMD EPYC).", "r²SCAN single point with band energies, 2 runs (8 atoms, 32 k-points): 6 s (bands at 10 k-points) and 23 s (bands at 63 k-points) on 4 vCPUs (Intel Xeon 6975P-C).", "r²SCAN+SOC single point with band energies, 4 runs (8 atoms, 32 k-points): from 20 s (bands at 25 k-points) to 41 s (bands at 56 k-points) on 16 vCPUs (AMD EPYC), summing to 1.9 min.", "r²SCAN+SOC single point with band energies (8 atoms, 32 k-points, bands at 8 k-points): 34 s on 4 vCPUs (AMD EPYC).", "Gaussian-process model of a hybrid's correction to the bands, 3 runs: 2 s each on 4 vCPUs (AMD EPYC), summing to 6 s.", "HSE06+SOC single point with band energies, 2 runs (8 atoms, 16 k-points, light settings): 4.8 min (bands at 12 k-points) and 5.8 min (bands at 18 k-points) on 16 vCPUs (AMD EPYC).", "BoltzTraP2, band interpolation and Boltzmann transport (8 atoms, 16 bands, 170 irreducible k-points): 15 s on 4 vCPUs (AMD EPYC).", "BoltzTraP2, band interpolation and search for valleys (8 atoms, 16 bands, 170 irreducible k-points): 9 s on 4 vCPUs (AMD EPYC).", "Together these used 3.5 vCPU-hours."]}}